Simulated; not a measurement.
{"formula": "Hf2CAs", "space_group": "P6_3/mmc", "property": "electric field gradients and quadrupole couplings", "method": {"name": "r²SCAN", "program": "dft", "known_error": "In our tests on 74 crystals, 83 quadrupole couplings of various elements lay typically 10% from the measured ones, and within 25% four times in five, though small ones can be far off."}, "notes": ["The gradients are for atoms at rest. Vzz is the tensor's principal value of largest size. A coupling is the size of eQVzz/h, for the isotope's tabulated quadrupole moment Q (Stone, IAEA, INDC(NDS)-0833, 2021).", "Spin–orbit coupling is left out, which can move the gradients at and beside Hf. In our tests it moved some heavy elements' by next to nothing, and Bi's in Bi₂Se₃ by over half."], "caution": "Some of these results are doubtful; see the notes after them.", "values": {"sites": {"Hf": {"Vzz_1e21_V_per_m2": -2.37, "asymmetry": 0.0, "isotope": "177Hf", "quadrupole_coupling_size_MHz": 193, "highest_NQR_line_MHz": 41.4}, "C": {"Vzz_1e21_V_per_m2": 0.12, "asymmetry": 0.0}, "As": {"Vzz_1e21_V_per_m2": -1.15, "asymmetry": 0.0, "Vzz_axis": "along c", "isotope": "75As", "quadrupole_coupling_size_MHz": 8.68, "highest_NQR_line_MHz": 4.34}}}, "structure": {"cell": {"a": 3.449, "c": 12.3}, "sites": [["Hf", "4f", "1/3", "2/3", 0.6002], ["C", "2a", 0, 0, 0], ["As", "2c", "1/3", "2/3", 0.25]], "relaxed_in": "r²SCAN", "starting_structure": "a calculated one, made by putting other elements into a structure from the Materials Project or the Crystallography Open Database and relaxing it with the learned potential PET-OMat"}, "ground_state": {"method": "r²SCAN", "program": "dft", "energy_above_hull_meV_per_atom": 20, "magnetic_order": "none"}, "notes_on_the_results": {"notes": ["By Löwdin's projections, As's p orbital along the axis of Vzz holds 1.32 electrons, and the two across it 1.27 each on average. These counts move charge from anions to cations, so they compare only between sites with like neighbours, and to about 0.03 electron. In our tests an imbalance of under 0.2 electron followed the gradient poorly.", "At Hf and C, a coarser mesh of k-points may change the gradient by up to a quarter, or by 0.04 × 10²¹ V/m² where it is small."]}, "run_times": {"this_property": ["r²SCAN single point with electric field gradients (8 atoms, 4,032 k-points): 14 s on 16 vCPUs (AMD EPYC).", "r²SCAN single point with electric field gradients (8 atoms, 1,944 k-points): 34 s on 4 vCPUs (AMD EPYC).", "r²SCAN single point (8 atoms, 784 k-points): 24 s on 4 vCPUs (AMD EPYC).", "Together these used 7.6 vCPU-minutes."]}}